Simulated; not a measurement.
{"formula": "Cu2In2SiS6", "space_group": "Cc", "property": "relaxed structure and formation energy", "method": {"name": "r²SCAN", "program": "dft", "known_error": "On compounds other than oxides and halides in our tests, it missed measured formation enthalpies by 0.06 eV per atom and volumes by 1.6% on average. Its competing phases and elements may have used any of our builds. Put on one zero, their energies agreed within 0.13 meV per atom in nine of ten, but about one magnetic run in fifty ended in another state."}, "notes": ["The hull is built from a list of measured and predicted phases of these elements, in the same method. Most of those were relaxed by a learned potential and then loosely by DFT, which in a few left the potential's cell as it was.", "In our tests the cohesive energies of 22 transition metals missed by 0.4 eV per atom on average, and a compound carries its elements' errors in proportion.", "A label such as Cu1 counts that element's sites, in the structure's order.", "Our list of phases has no other structure of this formula, so none was compared.", "r²SCAN puts Cu's and Ag's filled d levels too high, so such a compound's gap is typically 0.6 to 1.1 eV too narrow, and can close."], "values": {"formation_energy_eV_per_atom": -0.63, "energy_above_hull_meV_per_atom": 47, "cohesive_energy_eV_per_atom": 3.81, "band_gap_eV": 0.78, "gap_is_direct": true, "least_direct_gap_eV": 0.78, "density_g_per_cm3": 4.19, "volume_Å3_per_atom": 20.78, "magnetic_order": "none", "dimensions_of_bonding": 3, "is_polar": true, "nearest_neighbours_Å": {"Si–S": 2.1, "Cu–S": 2.34, "In–S": 2.48}, "neighbours": {"Cu1 and Cu2": "4 S at 2.34 to 2.43 Å [CuS₄, with angles of 88 to 120°]", "In1 and In2": "4 S at 2.48 to 2.57 Å [InS₄, with angles of 88 to 121°]", "Si": "4 S (1 at 2.10 and 3 at 2.11 Å) [SiS₄ tetrahedron, angles 105 to 115°]", "S1": "2 Cu at 2.35 Å and 2 In at 2.52 and 2.53 Å", "S2, S3, S4 and S6": "1 Si at 2.10 to 2.11 Å, 1 Cu at 2.34 to 2.43 Å and 1 In at 2.48 to 2.57 Å", "S5": "2 Cu at 2.40 and 2.42 Å and 2 In at 2.51 Å"}, "shortest_distances_of_other_pairs_Å": {"In–Si": 3.47, "Cu–Si": 3.49, "Cu–Cu": 3.61, "Cu–In": 3.63, "In–In": 3.63}, "lowest_mixture_of_other_formulas": [{"formula": "CuInSiS4", "space_group": "I-4", "share_of_atoms": 0.636, "formation_energy_eV_per_atom": -0.698, "structure_is_by_analogy": true}, {"formula": "CuInS2", "space_group": "I-42d", "share_of_atoms": 0.364, "formation_energy_eV_per_atom": -0.64, "structure_is_from": "the Materials Project"}], "energy_above_that_mixture_meV_per_atom": 47}, "measured": ["Measured on Cu2In2SiS6 (monoclinic): density 4.2342 g/cm³ (X-ray density)."], "structure": {"cell": {"a": 11.919, "b": 6.812, "c": 12.011, "beta": 110.34}, "sites": [["Cu", "4a", 0, 0.1156, 0], ["Cu", "4a", 0.2008, 0.2714, 0.6548], ["In", "4a", 0.0167, 0.3814, 0.3053], ["In", "4a", 0.3416, 0.0711, 0.9984], ["Si", "4a", 0.267, 0.2407, 0.2401], ["S", "4a", 0.0196, 0.2276, 0.4967], ["S", "4a", 0.1906, 0.2607, 0.0536], ["S", "4a", 0.1947, 0.0119, 0.7912], ["S", "4a", 0.2143, 0.5, 0.3048], ["S", "4a", 0.3824, 0.2496, 0.6087], ["S", "4a", 0.4546, 0.242, 0.3069]], "relaxed_in": "r²SCAN", "before_relaxation": {"source": "a calculated one from the Materials Project", "space_group": "Cc", "cell": {"a": 11.992, "b": 6.862, "c": 12.105, "beta": 110.28}, "sites": [["Cu", "4a", 0, 0.113, 0], ["Cu", "4a", 0.2005, 0.2881, 0.6495], ["In", "4a", 0.0167, 0.3831, 0.3052], ["In", "4a", 0.3407, 0.0698, 0.9998], ["Si", "4a", 0.2679, 0.2388, 0.242], ["S", "4a", 0.0202, 0.2287, 0.4975], ["S", "4a", 0.1899, 0.2607, 0.0556], ["S", "4a", 0.1965, 0.0147, 0.7916], ["S", "4a", 0.216, 0.4998, 0.3061], ["S", "4a", 0.3828, 0.2521, 0.609], ["S", "4a", 0.4556, 0.2449, 0.307]]}}, "notes_on_the_results": {"notes": ["DFT reaches this structure both by itself and after a learned potential has taken the relaxation's first steps. No distortion of lower symmetry was looked for, except any that an order of spins or orbitals brings, so the crystal may be unstable against one.", "Through its 4 S, each Cu shares corners with 2 Cu (Cu–S–Cu 100 to 147°), 6 In and 2 Si. Through its 4 S, each In shares corners with 6 Cu, 2 In (In–S–In 92 to 97°) and 2 Si. Through its 4 S, Si shares corners with 4 Cu and 4 In.", "The formation energy is relative to fcc Cu, tetragonal In, diamond Si and orthorhombic S₈.", "The relaxed crystal is itself among the listed phases, one from the Materials Project, and the Materials Project or the COD lists a sample in its space group.", "No moments survive from a start with parallel spins.", "The band gap is direct, at Γ."]}, "run_times": {"relaxation_and_ground_state": ["The learned potential PET-MAD, first guess at the structure, which DFT may not use (22 atoms): 9 s on 4 vCPUs (Intel Xeon).", "r²SCAN single point, 2 runs (22 atoms, 24 k-points, spin-polarised): 38 s each on 4 vCPUs (AMD EPYC).", "r²SCAN single point, 3 runs (22 atoms): from 16 s (98 k-points) to 21 s (120 k-points) on 16 vCPUs (AMD EPYC), summing to 57 s.", "r²SCAN relaxation, 2 runs (22 atoms): 19 s (24 k-points, 5 steps) and 21 s (50 k-points, 6 steps) on 16 vCPUs (AMD EPYC).", "r²SCAN single point with band energies, 2 runs (22 atoms, 64 k-points): 15 s (bands at 5 k-points) and 35 s (bands at 78 k-points) on 16 vCPUs (AMD EPYC).", "Together these used 45 vCPU-minutes."]}}